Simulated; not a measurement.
{"guest": "Nb", "face": "C54-TiSi₂(111)", "about": "Nb in place of Ti, from the face inwards. That bears on whether it gathers at the face of a growing film of TiSi2, or is buried in it. The face was cut from the crystal with a = 4.81, b = 8.27, c = 8.54 Å, with Si outermost.", "method": "Plane-wave PAW DFT in VASP 6.6.1, with its usual datasets at 450 eV. rev-vdW-DF2 made the structures, from the proposals of the learned potential PET-MAD. RPBE, BEEF-vdW and r²SCAN+rVV10 are single points on those, with all lengths scaled to each one's own lattice. The face is an ideal one, in a small cell with no other defect, and energies are electronic unless they say otherwise. The slab is Ti18Si36, 10.6 Å thick with its lowest 15 atoms held, in a cell of 0.68 nm² by 24.4 Å. Its k-mesh is 3×2 shifted for structures and 5×4 shifted for energies, which are extrapolated from a Gaussian smearing of 0.2 eV, and have a dipole correction. The slab's runs have no spin, and each state was tested for a magnet from one start in rev-vdW-DF2. As the clean slab relaxed, an atom moved by 1.07 Å from the ideal cut. Against rev-vdW-DF2's, lengths are +0.7% in RPBE, -0.1% in BEEF-vdW, -0.4% in r²SCAN+rVV10. The guest is counted from solid Nb, and the atom that it replaces from solid Ti, which needn't be in equilibrium with this compound.", "search": "One Ti atom was replaced in each of 3 of its planes. At each site, PET-MAD relaxed 32 starts up to 1.5 Å off the site, and DFT the lowest one or two that stayed within 2.4 Å of it and left the other atoms on theirs. Any structure in which whole planes of the film had slid was set aside, even if lower, since these values are for the unfaulted film. The guest may be lower between the atoms, on top of the face, or where a neighbour has filled the site, none of which is sought here, and nor is any barrier.", "known_errors": ["Our check against measurements, mostly quoted ones, had only lone atoms in pure metals, with no halogen and only two on a lattice site. It added the interstitials' zero-point energies. For the deepest H's energy against the enthalpy of solution in the bulk, in 14 cases (H), rev-vdW-DF2 was off by a mean 0.11 eV (24% of their mean size), and by 21% in the changes between them, which met our mark. The first figure is 42% in RPBE, 52% in BEEF-vdW and 23% in r²SCAN+rVV10. For the face's state against the deepest, beside the enthalpy of segregation, in 15 cases (C, S, Si and H), rev-vdW-DF2 was off by a mean 0.29 eV (23% of their mean size), and by 56% in the changes between them, which missed our mark. The first figure is 25% in RPBE, 25% in BEEF-vdW and 30% in r²SCAN+rVV10. Those on a lattice site were off by 0.70 eV (50%) and 0.75 eV (79%), against measurements that we had marked beforehand as weak.", "In random samples, the differences between a case's states and tops moved by a mean 0.01 eV (1% of their mean size) and at most 0.10 eV, in 174 cases, with two more k-points each way in rev-vdW-DF2. Lone atoms' formation energies then moved by a mean 0.01 eV (1% of their mean size) and at most 0.14 eV, in 171 cases. The Bader charges' grid wasn't tested.", "Our DFT code, a second code with its own datasets, differed on the energies between states and tops by a mean 0.02 eV (1% of their mean size) and at most 0.14 eV, in 122 cases, and in r²SCAN+rVV10 by a mean 0.02 eV (1% of their mean size) and at most 0.15 eV, in 122 cases. It didn't repeat the formation energies.", "On lattice sites, a larger slab moved those differences in rev-vdW-DF2 by a mean 0.11 eV (13% of their mean size) and at most 0.53 eV, in 18 cases, and the formation energies by a mean 0.09 eV (5% of their mean size) and at most 0.59 eV, in 20 cases.", "Between the atoms, a larger slab moved those differences in rev-vdW-DF2 by a mean 0.08 eV (4% of their mean size) and at most 0.37 eV, in 9 cases, and the formation energies by a mean 0.05 eV (4% of their mean size) and at most 0.20 eV, in 9 cases.", "With three times the starts, on the same potential, 1 of 119 states and 1 of 15 tops were new or over 0.05 eV lower."], "sites": [{"site_under_the_outermost_atoms_Å": 1.0, "the_guest_lies": "in the site", "formation_energy_eV": {"rev-vdW-DF2": 0.24, "RPBE": 0.15, "BEEF-vdW": 0.21, "r²SCAN+rVV10": 0.19, "range": "0.09 eV, 46% of their mean size", "signs": "agree"}, "energy_over_that_at_4.7_Å_eV": {"rev-vdW-DF2": 0.16, "RPBE": 0.15, "BEEF-vdW": 0.17, "r²SCAN+rVV10": 0.16, "range": "0.02 eV, 13% of their mean size", "signs": "agree"}, "in_rev-vdW-DF2": {"move_off_the_site_Å": 0.03, "height_over_the_clean_face's_outermost_atoms_Å": -0.99, "nearest_neighbours_Å": {"Si": [2.52, 2.55, 2.58, 2.61, 2.68, 2.69, 2.78, 2.81], "Ti": [3.15, 3.17, 3.19]}, "bader_charge_e": 0.71, "largest_move_of_a_film_atom_Å": 0.06, "it_and_its_neighbours_Å": "Nb 0.00 0.00 -0.99; Si -1.60 -1.89 -0.56; Si -0.88 -1.05 -3.15; Si -1.63 1.72 0.02; Si 2.33 1.10 -0.60; Si 2.13 -1.27 0.02; Si 0.76 0.91 -3.41; Si 2.21 -1.02 -2.35; Si -1.52 1.94 -2.35; Ti 0.80 2.95 -1.75; Ti 0.64 -3.01 -1.75; Ti -3.10 -0.04 -1.76"}}, {"site_under_the_outermost_atoms_Å": 1.8, "the_guest_lies": "in the site", "formation_energy_eV": {"rev-vdW-DF2": 0.18, "RPBE": 0.12, "BEEF-vdW": 0.13, "r²SCAN+rVV10": 0.14, "range": "0.06 eV, 42% of their mean size", "signs": "agree"}, "energy_over_that_at_4.7_Å_eV": {"rev-vdW-DF2": 0.1, "RPBE": 0.12, "BEEF-vdW": 0.09, "r²SCAN+rVV10": 0.11, "range": "0.03 eV, 29% of their mean size", "signs": "agree"}, "in_rev-vdW-DF2": {"move_off_the_site_Å": 0.03, "height_over_the_clean_face's_outermost_atoms_Å": -1.78, "nearest_neighbours_Å": {"Si": [2.62, 2.62, 2.63, 2.69, 2.77, 2.81, 2.83, 2.85, 2.92], "Ti": [3.13, 3.19, 3.21]}, "bader_charge_e": 0.79, "largest_move_of_a_film_atom_Å": 0.04, "it_and_its_neighbours_Å": "Nb 0.00 0.00 -1.78; Si -2.36 -0.98 -2.36; Si 1.58 2.01 -2.35; Si -0.02 -2.05 -3.42; Si 1.54 -1.85 -0.59; Si -2.22 1.14 -0.59; Si 2.25 -1.02 -3.12; Si -1.51 1.98 -3.13; Si 0.77 0.87 -4.39; Si 1.49 1.76 0.02; Ti -0.78 -2.92 -0.98; Ti -0.64 3.02 -0.98; Ti 3.10 0.05 -0.97"}}, {"site_under_the_outermost_atoms_Å": 4.7, "the_guest_lies": "in the site", "formation_energy_eV": {"rev-vdW-DF2": 0.09, "RPBE": 0.0, "BEEF-vdW": 0.04, "r²SCAN+rVV10": 0.03, "range": "0.09 eV, of values near zero", "signs": "too near zero to tell"}, "in_rev-vdW-DF2": {"move_off_the_site_Å": 0.01, "height_over_the_clean_face's_outermost_atoms_Å": -4.68, "nearest_neighbours_Å": {"Si": [2.58, 2.59, 2.6, 2.61, 2.65, 2.75, 2.79, 2.8, 2.8, 2.82], "Ti": [3.18, 3.18, 3.23]}, "bader_charge_e": 0.71, "largest_move_of_a_film_atom_Å": 0.05, "it_and_its_neighbours_Å": "Nb 0.00 0.00 -4.68; Si 2.39 0.92 -4.38; Si -0.81 -1.01 -6.93; Si 0.06 2.06 -3.10; Si -1.56 -2.07 -4.36; Si -0.75 -0.94 -2.32; Si -2.21 1.01 -3.39; Si -1.50 1.96 -5.97; Si 2.26 -1.03 -5.97; Si 0.83 0.93 -7.19; Si 1.55 -1.97 -3.39; Ti 0.85 2.92 -5.60; Ti -3.04 -0.05 -5.60; Ti 0.70 -3.02 -5.59"}}], "doubts": ["Some of these results are doubtful; see the notes after them."], "notes_on_the_results": {"doubts": ["The state at 4.7 Å may be a magnet, as its test with spin gave no usable energy."]}, "run_times": ["rev-vdW-DF2 single points on a crystal at several volumes in VASP, 3 runs (1 to 6 atoms): 382 to 784 s each on 16 vCPUs (AMD EPYC).", "RPBE single points on a crystal at several volumes in VASP, 3 runs (1 to 6 atoms): 25 to 281 s each on 16 vCPUs (AMD EPYC, Intel Xeon).", "BEEF-vdW single points on a crystal at several volumes in VASP, 3 runs (1 to 6 atoms): 380 to 917 s each on 16 vCPUs (AMD EPYC).", "r²SCAN+rVV10 single points on a crystal at several volumes in VASP, 3 runs (1 to 6 atoms): 96 to 1,004 s each on 16 vCPUs (AMD EPYC).", "a search with the learned potential PET-MAD, 4 runs (54 atoms): 38 to 59 s each on 16 vCPUs (AMD EPYC, Intel Xeon).", "rev-vdW-DF2 relaxation of a slab in VASP, with the learned potential PET-MAD choosing the steps, 5 runs (54 atoms): 446 to 732 s each on 16 vCPUs (AMD EPYC, Intel Xeon).", "rev-vdW-DF2 single point on a slab in VASP, with Bader's charges by critic2, 4 runs (54 atoms): 620 to 799 s each on 16 vCPUs (AMD EPYC).", "RPBE, BEEF-vdW and r²SCAN+rVV10 single points on a slab in VASP, 4 runs (54 atoms): 1,650 to 3,533 s each on 16 vCPUs (AMD EPYC, Intel Xeon).", "rev-vdW-DF2 test for spin in VASP, 4 runs (54 atoms): 830 to 1,350 s each on 16 vCPUs (AMD EPYC, Intel Xeon)."]}